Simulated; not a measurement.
{"title": "The residual resistivity of ZrN (rock salt) with Ta on sites of Zr, 2.9 for each 100 of all its sites, which is 6% of its Zr sites", "composition, at.%": {"Zr": 47.1, "N": 50.0, "Ta": 2.9}, "the perfect crystal": "ZrN (rock salt), Fm-3m (225)", "series": ["The residual resistivity of ZrN (rock salt) with Ta on sites of Zr", "The residual resistivity of ZrN (rock salt) with defects, about 3 for each 100 of all the crystal's sites", "The residual resistivity of nitrides with Ta on sites of the other element, about 3 for each 100 of all the crystal's sites"], "method": "The Kubo–Greenwood formula, summed by our own script on the levels and velocities of plane-wave PAW DFT in VASP 6.6.1, in r²SCAN, PBEsol and LDA, all on structures that PBEsol relaxed at 520 eV on 2×2×2 k-points. Each method has one self-consistent run on each cell, on 8 other inequivalent k-points, at 400 eV, with a Gaussian smearing of 0.1 eV and the PBE PAW datasets N, Zr_sv and Ta. The runs have no spin, and no moments were tried. A periodic cell conducts perfectly by itself, so each one's conductivity, as a mean over directions, was summed with an added scattering rate η of 0.1 to 0.5 eV (a Lorentzian's half width), and fitted to 1/(ρ + aη) + cη. The result is the cells' mean ρ, and the extrapolation is our own. The atoms are at rest, so it leaves out phonons, as well as grain boundaries, surfaces, spin–orbit coupling and localisation beyond the cell.", "structures found by": "Three supercells of different shapes each had 104 Zr and 104 N sites. In each, 6 random Zr atoms were replaced by Ta. Each cell was shaken and relaxed on the learned potential PET-MAD, and PBEsol then relaxed its atoms and its cell. The disorder is frozen in, and wasn't annealed. We didn't calculate whether the crystal would hold so much, or would hold it in this form, so a real film may instead have other defects, clusters or a second phase.", "our tests": "We compared about 680 of our results with about 3 defects for each 100 sites, in PBEsol, with the dilute limit by another method and program, which they needn't match exactly. In hosts with ample carriers, about 530 defects with no spin gave a median of 0.99 times that limit, with four fifths between 0.78 and 1.22 times, and all between 0.3 and 2.5. Another 70 weak scatterers, whose limit is under 5 µΩ·cm, gave 0.8 to 2.3 times, and 34 that were run with spin 0.2 to 1.9. In semimetals and other hosts with few carriers, 46 gave 0.1 to 3.3 times. That leaves out the cases that we call unresolved and ten whose guests lay in another place, and no larger amount was compared. The functionals share these errors, so their spread is no bound on them.", "lab check": "This method narrowly passed its lab check on crystals. r²SCAN (or PBEsol, for three with moments) was off by a factor of 1.32 on average, where our limit for passing is 1.35, against the measured residual resistivities of 21 crystals with 2 to 26% of vacancies or solutes. It gave 0.6 to 1.3 times the measured value, but 3.5 times for one nitride whose perfect crystal is unstable. It put in the right order all ten pairs that differ only in amount, and whose measured values differ by over 20%. None had interstitials or exchanged atoms, and none was of NiAl, TiN, Ru, Mo, Rh or Ir.", "doubts": ["Some of these results are doubtful; see the notes after them."], "results": {"r²SCAN": {"the residual resistivity, in µΩ·cm": 2.8, "the same from each cell alone, µΩ·cm": [2.8, 3.0, 2.6], "the same from η of 0.2 to 0.6 eV, µΩ·cm": 3.2, "the same for the perfect crystal, which should give zero, µΩ·cm": 0.1, "states at the Fermi level, per eV and atom": 0.29, "the perfect crystal's states there": 0.31}, "PBEsol": {"the residual resistivity, in µΩ·cm": 2.5, "the same from each cell alone, µΩ·cm": [2.5, 2.7, 2.3], "the same from η of 0.2 to 0.6 eV, µΩ·cm": 2.8, "the same for the perfect crystal, which should give zero, µΩ·cm": 0.1, "states at the Fermi level, per eV and atom": 0.3, "the perfect crystal's states there": 0.32}, "LDA": {"the residual resistivity, in µΩ·cm": 2.5, "the same from each cell alone, µΩ·cm": [2.5, 2.7, 2.2], "the same from η of 0.2 to 0.6 eV, µΩ·cm": 2.8, "the same for the perfect crystal, which should give zero, µΩ·cm": 0.1, "states at the Fermi level, per eV and atom": 0.3, "the perfect crystal's states there": 0.32}}, "the methods' range, as % of their mean": 12, "the resistivity over the number of defects for each 100 of all the sites, µΩ·cm": {"r²SCAN": 0.97, "PBEsol": 0.87, "LDA": 0.87}, "each element's rough share of the states at the Fermi level within the atoms' spheres, in r²SCAN, %": {"Zr": 75, "N": 17, "Ta": 8}, "the relaxed cells, in PBEsol": {"density, g/cm³": 7.82, "the perfect crystal's density, g/cm³": 7.4, "swelling over the perfect crystal with as many sites, % by volume (unsure by 0.5 points or more)": -0.8, "the largest principal strain of any cell against the perfect crystal, at equal volumes, % (unsure by up to 2 points)": 0.3, "rms move of the atoms from their sites, Å": 0.02, "shortest and typical distance from an atom of the first element to the nearest of the second, Å": {"Ta–Ta": [3.15, 4.84], "Ta–Zr": [3.16, 3.19], "Ta–N": [2.21, 2.22], "Zr–Zr": [3.18, 3.2], "Zr–N": [2.25, 2.27], "N–N": [3.06, 3.2]}}, "the first cell": {"vectors, Å": [[6.826, -9.085, 6.823], [-11.343, -6.792, -0.004], [4.548, -6.816, -11.371]], "atoms, Å": [["N", -2.24, -18.15, -4.6], ["N", -2.26, -9.08, -9.1], ["N", 6.83, -15.89, -2.23], ["N", 9.1, -13.62, -2.28], ["N", 0.02, -18.11, -2.29], ["N", 2.3, -11.35, -6.82], ["N", 4.56, -9.08, -6.82], ["N", -4.54, -13.61, -6.87], ["N", 0.02, -15.89, -4.51], ["N", 2.29, -13.62, -4.55], ["N", 4.56, -11.35, -4.54], ["N", -4.52, -15.88, -4.56], ["N", 2.25, -15.89, -2.28], ["N", 4.56, -13.62, -2.27], ["N", 6.83, -11.36, -2.28], ["N", -2.22, -15.88, -2.28], ["N", -4.53, -9.08, -6.83], ["N", 4.61, -15.89, 0.0], ["N", 6.83, -13.67, 0.0], ["N", -2.24, -18.15, -0.02], ["N", -2.26, -11.36, -6.83], ["N", 0.01, -9.04, -6.82], ["N", 2.24, -6.81, -6.82], ["N", -6.8, -11.33, -6.84], ["N", -2.25, -13.62, -4.55], ["N", 0.02, -11.35, -4.55], ["N", 2.28, -9.08, -4.51], ["N", 4.54, -6.82, -4.55], ["N", -4.52, -11.34, -4.56], ["N", 0.02, -13.66, -2.28], ["N", 2.29, -11.31, -2.28], ["N", 4.52, -9.09, -2.28], ["N", -4.52, -13.61, -2.28], ["N", 0.03, -15.88, -0.05], ["N", 2.29, -13.62, 0.0], ["N", 4.56, -11.36, 0.0], ["N", -4.52, -15.89, 0.0], ["N", -4.53, -6.8, -4.55], ["N", 4.56, -13.62, 2.27], ["N", 6.83, -11.36, 2.27], ["N", -2.25, -15.88, 2.28], ["N", -2.25, -9.08, -4.56], ["N", 0.01, -6.81, -4.59], ["N", 2.27, -4.55, -4.56], ["N", -6.8, -9.07, -4.56], ["N", -2.25, -11.35, -2.28], ["N", 0.06, -9.09, -2.28], ["N", 2.28, -6.85, -2.28], ["N", -6.79, -11.34, -2.27], ["N", -2.25, -13.62, 0.0], ["N", 0.02, -11.35, 0.0], ["N", 2.29, -9.08, -0.04], ["N", 4.55, -6.82, 0.0], ["N", -4.52, -11.34, 0.01], ["N", 0.01, -13.62, 2.27], ["N", 2.29, -11.35, 2.27], ["N", 4.56, -9.07, 2.27], ["N", -4.53, -13.61, 2.31], ["N", -6.81, -6.8, -2.28], ["N", 2.28, -13.62, 4.55], ["N", 4.55, -11.33, 4.55], ["N", -4.52, -15.83, 4.55], ["N", -4.52, -9.07, -2.27], ["N", -2.26, -6.8, -2.28], ["N", 0.0, -4.53, -2.28], ["N", -9.07, -9.07, -2.28], ["N", -2.25, -9.07, 0.0], ["N", 0.01, -6.81, -0.02], ["N", 2.28, -4.54, 0.01], ["N", -6.8, -9.06, 0.01], ["N", -2.26, -11.34, 2.27], ["N", 0.01, -9.07, 2.27], ["N", 2.28, -6.79, 2.27], ["N", -6.79, -11.34, 2.31], ["N", -2.3, -13.61, 4.55], ["N", 0.0, -11.34, 4.55], ["N", 2.29, -9.07, 4.54], ["N", 4.59, -6.77, 4.55], ["N", -0.02, -18.2, -6.82], ["N", -6.82, -4.53, 0.0], ["N", 6.83, -18.16, -4.54], ["N", 9.11, -15.89, -4.55], ["N", 0.02, -20.42, -4.6], ["N", -4.54, -6.8, 0.0], ["N", -2.27, -4.53, 0.0], ["N", 0.0, -2.26, 0.0], ["N", -9.08, -6.79, 0.04], ["N", -4.53, -9.08, 2.28], ["N", -2.27, -6.8, 2.27], ["N", 0.01, -4.53, 2.27], ["N", -4.52, -15.83, -9.1], ["N", 2.29, -15.89, -6.82], ["N", 4.57, -13.62, -6.83], ["N", 6.87, -11.35, -6.82], ["N", -2.26, -15.93, -6.82], ["N", 2.28, -18.16, -4.55], ["N", 4.56, -15.89, -4.55], ["N", 6.83, -13.62, -4.55], ["N", -2.3, -13.62, -9.1], ["N", 0.01, -11.34, -9.1], ["N", 2.28, -9.08, -9.09], ["N", 4.59, -6.8, -9.11], ["N", -4.53, -11.38, -9.11], ["N", 0.02, -13.62, -6.82], ["Zr", 6.84, -13.62, -6.82], ["Zr", 2.28, -20.43, -4.55], ["Zr", 4.56, -18.16, -4.55], ["Zr", 6.83, -15.89, -4.55], ["Zr", 9.11, -13.62, -4.56], ["Zr", 0.0, -13.62, -9.1], ["Zr", 2.28, -11.35, -9.1], ["Zr", 4.56, -9.07, -9.09], ["Zr", 0.01, -15.9, -6.81], ["Zr", 2.29, -13.62, -6.82], ["Zr", 4.57, -11.35, -6.82], ["Zr", 0.02, -18.16, -4.56], ["Zr", 2.28, -15.89, -4.54], ["Zr", 4.56, -13.62, -4.55], ["Zr", 6.84, -11.36, -4.56], ["Zr", 0.03, -20.42, -2.29], ["Zr", 2.29, -18.16, -2.28], ["Zr", 4.56, -15.89, -2.27], ["Zr", 6.83, -13.64, -2.27], ["Zr", -2.26, -11.35, -9.1], ["Zr", 0.01, -9.07, -9.09], ["Zr", 2.28, -6.81, -9.09], ["Zr", -4.52, -15.88, -6.84], ["Zr", -2.27, -13.62, -6.83], ["Zr", 0.02, -11.34, -6.82], ["Zr", 2.28, -9.07, -6.81], ["Zr", 4.54, -6.81, -6.83], ["Zr", -2.24, -15.89, -4.55], ["Zr", 0.02, -13.63, -4.54], ["Zr", 2.29, -11.34, -4.54], ["Zr", 4.55, -9.08, -4.54], ["Zr", -2.24, -18.14, -2.29], ["Zr", 2.29, -13.62, -2.28], ["Zr", 4.56, -11.35, -2.27], ["Zr", 0.03, -18.15, -0.02], ["Zr", 2.3, -15.89, -0.01], ["Zr", 4.56, -13.63, 0.0], ["Zr", 6.83, -11.36, 0.0], ["Zr", -4.53, -11.35, -6.84], ["Zr", -2.25, -9.07, -6.83], ["Zr", 2.27, -4.55, -6.83], ["Zr", -4.52, -13.61, -4.56], ["Zr", -2.25, -11.35, -4.55], ["Zr", 0.02, -9.07, -4.55], ["Zr", 2.27, -6.82, -4.55], ["Zr", -4.52, -15.88, -2.28], ["Zr", -2.25, -13.62, -2.28], ["Zr", 0.02, -11.35, -2.28], ["Zr", 4.55, -6.82, -2.27], ["Zr", -2.24, -15.89, -0.01], ["Zr", 0.02, -13.62, -0.01], ["Zr", 2.29, -11.34, -0.01], ["Zr", 4.55, -9.09, -0.01], ["Zr", -2.25, -18.15, 2.27], ["Zr", 0.02, -15.89, 2.27], ["Zr", 2.29, -13.62, 2.27], ["Zr", 4.56, -11.35, 2.27], ["Zr", -6.8, -11.34, -4.55], ["Zr", -4.53, -9.07, -4.55], ["Zr", -2.25, -6.81, -4.56], ["Zr", 0.01, -4.55, -4.56], ["Zr", -4.52, -11.34, -2.28], ["Zr", -2.25, -9.08, -2.28], ["Zr", 0.02, -6.82, -2.28], ["Zr", 2.28, -4.55, -2.27], ["Zr", -4.52, -13.61, 0.01], ["Zr", -2.25, -11.35, 0.0], ["Zr", 0.02, -9.08, -0.01], ["Zr", 2.28, -6.81, -0.01], ["Zr", -4.52, -15.87, 2.28], ["Zr", -2.26, -13.61, 2.28], ["Zr", 0.01, -11.34, 2.27], ["Zr", 2.28, -9.07, 2.27], ["Zr", 4.56, -6.8, 2.28], ["Zr", -2.26, -15.88, 4.55], ["Zr", 0.01, -13.62, 4.54], ["Zr", 2.28, -11.35, 4.55], ["Zr", 4.56, -9.07, 4.55], ["Zr", -6.8, -9.07, -2.28], ["Zr", -4.53, -6.8, -2.28], ["Zr", -2.27, -4.53, -2.28], ["Zr", 0.0, -2.26, -2.27], ["Zr", -6.8, -11.34, 0.01], ["Zr", -4.53, -9.07, 0.0], ["Zr", -2.26, -6.8, 0.0], ["Zr", 0.01, -4.54, -0.01], ["Zr", -4.53, -11.35, 2.29], ["Zr", -2.26, -9.07, 2.28], ["Zr", 0.01, -6.8, 2.27], ["Zr", 2.29, -4.53, 2.28], ["Zr", -2.27, -11.35, 4.55], ["Zr", 0.01, -9.07, 4.55], ["Zr", -9.07, -9.06, 0.0], ["Zr", -6.82, -6.8, 0.0], ["Zr", -4.54, -4.53, 0.0], ["Zr", -2.27, -2.26, 0.0], ["Zr", 0.03, -22.68, -4.56], ["Zr", -6.8, -9.07, 2.28], ["Ta", -2.24, -18.15, -6.83], ["Ta", -4.53, -13.61, -9.1], ["Ta", 0.02, -15.89, -2.28], ["Ta", 0.01, -6.82, -6.82], ["Ta", 2.29, -9.08, -2.27], ["Ta", -4.53, -13.6, 4.54]]}, "notes_on_the_results": {"doubts": ["Spin–orbit coupling, which these values lack, could matter for so weak a scatterer, as the cells have 5d atoms. We haven't sized it here, but in our other runs it raised some such defects' resistivities in other hosts by half or more."]}, "run_times": ["relaxations with the learned potential PET-MAD, and not DFT, 4 runs (208 atoms): 26 to 30 s each on 4 vCPUs (AMD EPYC).", "PBEsol relaxation, in VASP, 4 runs (208 atoms): 1,912 to 5,838 s each on 32 vCPUs (AMD EPYC, Intel Xeon).", "r²SCAN single point with optical matrix elements, in VASP, 6 runs (208 atoms): 1,809 to 4,163 s each on 32 vCPUs (AMD EPYC, Intel Xeon).", "PBEsol single point with optical matrix elements, in VASP, 6 runs (208 atoms): 1,661 to 2,337 s each on 32 vCPUs (AMD EPYC, Intel Xeon).", "LDA single point with optical matrix elements, in VASP, 6 runs (208 atoms): 1,513 to 3,149 s each on 32 vCPUs (AMD EPYC, Intel Xeon)."]}